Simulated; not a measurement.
{"formula": "Nd2Co3Al9", "space_group": "Cmcm", "property": "vacancy", "of": {"defect": "Nd vacancy", "charge": 0}, "method": {"name": "r²SCAN supercell, relaxed in a fixed cell", "program": "our DFT code", "known_error": "In 25 pure metals the vacancy's energy was 0.3 eV from the measured one on average and up to 1.1 eV off; no alloy or metallic compound was checked, and of magnetic compounds only two oxides, whose O vacancies were 0.3 and 0.9 eV too high."}, "notes": ["It is in a supercell of 84 atoms that repeats every 9.4 Å.", "The 4f electrons of Nd are held in the core, so their moments are left out, and their number can't change beside a vacancy.", "In the compound the chemical potential of Nd is at most its element's, and wherever it is lower, the vacancy costs less by as much.", "The remaining notes are on the crystal's structure and ground state.", "Nd is calculated as trivalent, with its 4f electrons held in the core, so their moment and levels are left out. Its PAW file is pslibrary's, regenerated with an added f projector that was set by agreement with VASP.", "r²SCAN puts the magnetic metals Cr, Fe and Co too low in energy beside many of their compounds, so one that has been made can seem unstable, most of all where that element is among its competing phases."], "values": {"formation_energy_with_its_atom_put_in_its_element_eV": 3.12, "the_same_with_no_atom_moved_eV": 3.78, "element_as": "double hcp Nd (space group P6_3/mmc)", "change_of_net_moment_without_4f_moments_muB": 0.0}, "structure": {"cell": {"a": 12.775, "b": 7.516, "c": 9.397}, "sites": [["Nd", "8g", 0.1601, 0.1681, 0.25], ["Co", "4a", 0, 0, 0], ["Co", "8e", 0.33, 0, 0], ["Al", "4c", 0, 0.871, 0.25], ["Al", "8f", 0, 0.3331, 0.033], ["Al", "8g", 0.1059, 0.556, 0.25], ["Al", "16h", 0.1679, 0.1674, 0.5699]], "relaxed_in": "r²SCAN", "starting_structure": "a calculated one from the Materials Project"}, "ground_state": {"method": "r²SCAN", "program": "our DFT code", "energy_above_hull_meV_per_atom": 24, "magnetic_order_without_4f_moments": "none"}, "notes_on_the_results": {"notes": ["Relaxing moves the nearest atoms: 11 Al by 0.05 to 0.26 Å inwards; 6 Co by 0.02 Å outwards.", "A learned potential (PET-OMat) gave DFT its first guess, and found no other low minimum by pushing the atoms around this vacancy."]}, "run_times": {"this_property": ["The learned potential PET-OMat, relaxations of a supercell with a vacancy (83 atoms, 1 defect position): 53 s on 16 vCPUs (AMD EPYC).", "Our DFT code, r²SCAN relaxation in a fixed cell, 2 runs (16 k-points, 5 steps): 52 s (83 atoms) and 58 s (84 atoms) on 16 vCPUs (AMD EPYC).", "Our DFT code, r²SCAN single point, 5 runs: from 21 s (28 atoms, 360 k-points) to 3.5 min (83 atoms, 120 k-points) on 16 vCPUs (AMD EPYC), summing to 9.6 min.", "Our DFT code, r²SCAN single point (28 atoms, 48 k-points): 21 s on 4 vCPUs (AMD EPYC).", "Together these used 3.3 vCPU-hours.", "Its runs, timed or not, include those on the perfect crystal, but not any shared ones behind its element's energy."]}}